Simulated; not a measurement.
{"material": "ZrGa₂ on diamond(110)", "family": "contacts to diamond", "design": {"semiconductor": "diamond", "face": "(110)", "contact": "ZrGa2", "termination": null}, "name": "ZrGa₂ on diamond(110)", "semiconductor": "diamond", "semiconductor_face": "(110)", "contact": "ZrGa2", "contact_structure": "relaxed from COD 1522709", "contact_space_group": "Cmmm", "spin": "none, so any magnetic order is left out", "terminating_element": null, "segregated_element": null, "method": "Periodic cells of alternating semiconductor and contact, each with two interfaces and its own orientation of the contact, which takes the strain. The learned potential PET-MAD chose each cell's endings and arrangement. Our DFT code then relaxed all but the semiconductor's middle in r²SCAN (PAW, 480 eV). A barrier joins r²SCAN's Fermi level to the bulk's HSE06 band edges through the electrostatic potential in that middle, with spin–orbit coupling in the valence edge. It and the interface energy are means of the cell's two interfaces. The interface energy is against the bulk semiconductor and the strained contact, whose strain energy is the learned potential's, at the chemical potentials given, which are in the middle of any range that is left free, and against the pure element for any added atoms. That with no reservoir has each cell at the potentials that favour it least, of those that the two crystals allow. A relaxation has settled once its forces are under 0.12 eV/Å and the next step promises under 0.03 eV, or once they are under 0.35 eV/Å and two steps have gained under 0.03 eV.", "check_against_measurements": {"summary": "This method failed its comparison with measurements on such contacts. Against published hole barriers of 38 contacts on bare or terminated diamond, it was 0.62 eV off (root mean square), and 0.31 eV too high on average. The difference between two contacts or terminations was 0.66 eV off, which ties with the 0.67 eV of predicting none. Compounds and interface energies are unchecked. That comparison came before terminated faces were made to keep their order, and a rerun of most of those cases was no better. The calculated gap is 5.30 eV, against a measured 5.47 (as quoted by Baumann and Nemanich, Journal of Applied Physics 83, 2072, 1998). So these values are this method's, and aren't known to be a real contact's.", "properties": {}}, "notes": ["with one cell, the barrier is that of the arrangement found, and another search could give a different one", "every interface is clean and at 0 K; the search lets the outer 3 to 4 Å of each crystal mix, which for a reactive metal can take up most or all of the contact, as that may be only 11 Å thick", "the search is short and can miss the lowest arrangement, and the barriers have no image lowering or band bending", "the k-mesh is shifted to leave out the zone's centre, so states at a band's very edge aren't sampled; a negative barrier means that the Fermi level lies in the band, and its size is rough", "VASP supplied the band edges' small steps from the k-mesh to the true extrema, and the spin–orbit shift"], "electron_barrier_eV": 4.42, "hole_barrier_eV": 0.88, "hse06_band_gap_eV": 5.3, "interface_energy_J_per_m2": 3.37, "interface_energy_with_no_reservoir_J_per_m2": 3.37, "values_are": "means over the cells", "cells_without_a_result": 0, "barrier_standard_error_eV": 0.14, "barrier_standard_error_is": "from the 0.14 eV by which such a contact's cells usually scatter", "chemical_potentials_against_the_elements_eV": {"C": 0.0, "Zr": -0.93, "Ga": -0.46}, "cells": [{"contact_face": "(010)", "contact_strains_percent": [5.7, 3.2], "area_angstrom2": 53.8, "formula": "C156Ga36Zr18", "electron_barrier_eV": 4.42, "hole_barrier_eV": 0.88, "interface_energy_J_per_m2": 3.37, "k_mesh": [6, 2, 1], "largest_force_eV_per_angstrom": 0.231, "relaxation_settled": true, "thickest_mixed_layer_angstrom": 0.0, "contact_atoms": 54, "contact_atoms_over_3.6_angstrom_from_the_semiconductors": 42, "structure_from_the_learned_potential": {"lattice_angstrom": [[2.518, 3.561, 0.0], [-10.071, 7.121, 0.0], [1.065, -2.066, 35.225]], "species": ["Ga", "Ga", "Ga", "Ga", "Ga", "Ga", "Zr", "Ga", "Zr", "Zr", "Ga", "Ga", "C", "C", "C", "C", "C", "C", "C", "C", "C", "C", "C", "C", "C", "C", "C", "C", "C", "C", "C", "C", "C", "C", "C", "C", "C", "C", "C", "C", "C", "C", "C", "C", "C", "C", "C", "C", "C", "C", "C", "C", "C", "C", "C", "C", "C", "C", "C", "C", "C", "C", "C", "C", "C", "C", "C", "C", "C", "C", "C", "C", "C", "C", "C", "C", "C", "C", "C", "C", "C", "C", "C", "C", "C", "C", "C", "C", "C", "C", "C", "C", "C", "C", "C", "C", "C", "C", "C", "C", "C", "C", "C", "C", "C", "C", "C", "C", "C", "C", "C", "C", "C", "C", "C", "C", "C", "C", "C", "C", "C", "C", "C", "C", "C", "C", "C", "C", "C", "C", "C", "C", "C", "C", "C", "C", "C", "C", "C", "C", "C", "C", "C", "C", "C", "C", "C", "C", "C", "C", "C", "C", "C", "C", "C", "C", "C", "C", "C", "C", "C", "C", "C", "C", "C", "C", "C", "C", "Ga", "Ga", "Zr", "Zr", "Ga", "Zr", "Ga", "Ga", "Ga", "Ga", "Ga", "Ga", "Zr", "Zr", "Zr", "Ga", "Ga", "Ga", "Ga", "Ga", "Ga", "Zr", "Zr", "Zr", "Ga", "Ga", "Ga", "Ga", "Ga", "Ga", "Zr", "Zr", "Zr", "Ga", "Ga", "Ga", "Ga", "Ga", "Ga", "Zr", "Zr", "Zr"], "cartesian_positions_angstrom": [[-8.388, 7.38, -10.858], [-5.264, 8.127, -10.757], [1.258, 3.164, -10.741], [-4.857, 5.062, -10.655], [-1.558, 2.694, -10.647], [-1.952, 5.689, -10.487], [-7.136, 9.081, -8.907], [-6.597, 6.316, -8.828], [-3.746, 6.953, -8.713], [-0.145, 4.471, -8.688], [0.136, 1.21, -8.664], [-3.237, 3.963, -8.462], [1.269, 1.875, -6.93], [-1.247, 1.849, -6.927], [-6.289, 5.278, -6.93], [0.002, 2.747, -6.933], [-2.54, 2.628, -6.912], [-5.04, 6.159, -6.914], [-3.763, 5.363, -6.908], [-7.548, 6.133, -6.895], [-2.512, 6.198, -6.876], [-1.267, 5.35, -6.871], [-6.298, 8.94, -6.853], [-7.537, 9.776, -6.849], [-7.549, 7.13, -5.705], [-8.806, 8.016, -5.699], [0.001, 0.042, -5.678], [-6.292, 7.978, -5.68], [-5.041, 7.099, -5.674], [-1.254, 0.913, -5.676], [-2.514, 3.572, -5.661], [-3.778, 7.966, -5.662], [-3.772, 4.432, -5.668], [0.006, 3.589, -5.654], [-2.511, 7.117, -5.656], [-1.256, 4.444, -5.648], [-7.561, 6.227, -4.412], [-8.801, 8.906, -4.417], [-7.546, 9.801, -4.405], [-6.296, 8.89, -4.408], [0.009, 2.673, -4.402], [-2.525, 2.663, -4.403], [-6.305, 5.331, -4.408], [-3.778, 5.339, -4.404], [-1.257, 1.79, -4.406], [-5.045, 6.218, -4.404], [-2.519, 6.23, -4.394], [-1.268, 5.334, -4.394], [-7.553, 7.121, -3.147], [-6.294, 8.011, -3.147], [-2.518, 7.121, -3.147], [-3.777, 4.451, -3.147], [-5.036, 7.121, -3.147], [-3.777, 8.011, -3.147], [-2.518, 3.561, -3.147], [-1.259, 4.451, -3.147], [-7.553, 10.682, -3.147], [-8.812, 8.011, -3.147], [0.0, 3.561, -3.147], [-1.259, 0.89, -3.147], [-6.294, 8.902, -1.888], [-7.553, 6.231, -1.888], [-3.777, 5.341, -1.888], [-2.518, 6.231, -1.888], [-6.294, 5.341, -1.888], [-5.036, 6.231, -1.888], [-1.259, 5.341, -1.888], [-2.518, 2.67, -1.888], [-8.812, 8.902, -1.888], [-7.553, 9.792, -1.888], [-1.259, 1.78, -1.888], [0.0, 2.67, -1.888], [-7.553, 7.121, -0.629], [-6.294, 8.011, -0.629], [-2.518, 7.121, -0.629], [-3.777, 4.451, -0.629], [-5.036, 7.121, -0.629], [-3.777, 8.011, -0.629], [-2.518, 3.561, -0.629], [-1.259, 4.451, -0.629], [-7.553, 10.682, -0.629], [-8.812, 8.011, -0.629], [0.0, 3.561, -0.629], [1.259, 4.451, -0.629], [-6.294, 8.902, 0.629], [-7.553, 6.231, 0.629], [-3.777, 5.341, 0.629], [-2.518, 6.231, 0.629], [-6.294, 5.341, 0.629], [-5.036, 6.231, 0.629], [-1.259, 5.341, 0.629], [-2.518, 2.67, 0.629], [-8.812, 8.902, 0.629], [-7.553, 9.792, 0.629], [-1.259, 1.78, 0.629], [0.0, 2.67, 0.629], [-7.553, 7.121, 1.888], [-6.294, 8.011, 1.888], [-2.518, 7.121, 1.888], [-3.777, 4.451, 1.888], [-5.036, 7.121, 1.888], [-3.777, 8.011, 1.888], [-2.518, 3.561, 1.888], [-1.259, 4.451, 1.888], [-7.553, 10.682, 1.888], [-8.812, 8.011, 1.888], [0.0, 3.561, 1.888], [1.259, 4.451, 1.888], [-6.294, 8.902, 3.147], [-7.553, 6.231, 3.147], [-3.777, 5.341, 3.147], [-2.518, 6.231, 3.147], [-6.294, 5.341, 3.147], [-5.036, 6.231, 3.147], [-1.259, 5.341, 3.147], [-2.518, 2.67, 3.147], [-8.812, 8.902, 3.147], [-7.553, 9.792, 3.147], [-1.259, 1.78, 3.147], [0.0, 2.67, 3.147], [-5.04, 7.122, 4.398], [-3.774, 4.455, 4.402], [-6.304, 8.004, 4.398], [-5.034, 3.568, 4.397], [-2.511, 3.569, 4.402], [-7.562, 7.115, 4.41], [0.01, 3.571, 4.401], [-1.251, 4.459, 4.407], [-8.82, 8.007, 4.407], [-3.779, 8.011, 4.403], [1.266, 4.463, 4.422], [2.512, 3.555, 4.416], [-3.77, 5.348, 5.653], [-5.029, 6.229, 5.645], [-2.516, 6.245, 5.66], [-1.252, 5.366, 5.662], [-2.509, 2.688, 5.667], [-7.562, 6.214, 5.668], [-6.304, 8.887, 5.659], [-8.811, 8.888, 5.669], [-6.293, 5.346, 5.659], [0.014, 2.684, 5.661], [-1.248, 1.803, 5.685], [-7.56, 9.783, 5.686], [-3.77, 4.45, 6.908], [-5.024, 7.123, 6.901], [-2.501, 3.607, 6.923], [-6.284, 7.981, 6.915], [-5.036, 3.586, 6.924], [-3.774, 8.008, 6.922], [-1.245, 4.48, 6.932], [-8.81, 7.964, 6.94], [0.001, 3.592, 6.934], [-7.549, 7.104, 6.928], [1.252, 4.444, 6.963], [-7.561, 10.679, 6.968], [1.238, 1.789, 8.11], [0.008, 2.635, 8.114], [-3.778, 5.37, 8.124], [-5.021, 6.22, 8.127], [-1.264, 1.882, 8.149], [-2.533, 6.211, 8.161], [-1.254, 5.416, 8.172], [-6.268, 5.382, 8.18], [-2.523, 2.738, 8.188], [-7.563, 9.686, 8.186], [-7.557, 6.166, 8.178], [-6.287, 8.824, 8.192], [-5.585, 4.042, 9.712], [-8.944, 6.836, 9.907], [-6.147, 7.106, 9.949], [-2.552, 4.625, 9.968], [-2.214, 1.705, 10.081], [0.852, 2.503, 10.17], [-4.325, 5.913, 11.74], [-7.257, 5.321, 11.897], [-3.957, 2.959, 11.901], [-7.526, 8.445, 11.996], [-1.008, 3.487, 12.005], [-0.429, 0.649, 12.108], [-2.689, 4.773, 13.787], [-5.925, 7.078, 13.791], [0.768, 2.419, 13.896], [-5.569, 4.146, 14.198], [-8.874, 6.534, 14.221], [-2.21, 1.811, 14.215], [-3.883, 2.978, 16.007], [-7.224, 5.336, 16.012], [-0.508, 0.621, 16.042], [-4.3, 5.934, 16.35], [-7.632, 8.311, 16.358], [-0.947, 3.592, 16.357], [-5.557, 4.162, 18.24], [-8.908, 6.542, 18.237], [-2.188, 1.802, 18.236], [-5.952, 7.148, 18.245], [0.76, 2.416, 18.231], [-2.596, 4.782, 18.239], [-4.282, 5.927, 20.12], [-7.667, 8.328, 20.118], [-0.928, 3.584, 20.128], [-7.235, 5.336, 20.435], [-0.521, 0.622, 20.47], [-3.86, 2.979, 20.476], [-5.534, 4.145, 22.267], [-8.939, 6.541, 22.254], [-2.177, 1.809, 22.292], [-5.999, 7.1, 22.578], [0.695, 2.436, 22.685], [-2.543, 4.744, 22.688]]}, "structure_relaxed_in_r2scan": {"lattice_angstrom": [[2.518, 3.561, 0.0], [-10.071, 7.121, 0.0], [1.292, -1.572, 35.242]], "species": ["Ga", "Ga", "Ga", "Ga", "Ga", "Ga", "Zr", "Ga", "Zr", "Zr", "Ga", "Ga", "C", "C", "C", "C", "C", "C", "C", "C", "C", "C", "C", "C", "C", "C", "C", "C", "C", "C", "C", "C", "C", "C", "C", "C", "C", "C", "C", "C", "C", "C", "C", "C", "C", "C", "C", "C", "C", "C", "C", "C", "C", "C", "C", "C", "C", "C", "C", "C", "C", "C", "C", "C", "C", "C", "C", "C", "C", "C", "C", "C", "C", "C", "C", "C", "C", "C", "C", "C", "C", "C", "C", "C", "C", "C", "C", "C", "C", "C", "C", "C", "C", "C", "C", "C", "C", "C", "C", "C", "C", "C", "C", "C", "C", "C", "C", "C", "C", "C", "C", "C", "C", "C", "C", "C", "C", "C", "C", "C", "C", "C", "C", "C", "C", "C", "C", "C", "C", "C", "C", "C", "C", "C", "C", "C", "C", "C", "C", "C", "C", "C", "C", "C", "C", "C", "C", "C", "C", "C", "C", "C", "C", "C", "C", "C", "C", "C", "C", "C", "C", "C", "C", "C", "C", "C", "C", "C", "Ga", "Ga", "Zr", "Zr", "Ga", "Zr", "Ga", "Ga", "Ga", "Ga", "Ga", "Ga", "Zr", "Zr", "Zr", "Ga", "Ga", "Ga", "Ga", "Ga", "Ga", "Zr", "Zr", "Zr", "Ga", "Ga", "Ga", "Ga", "Ga", "Ga", "Zr", "Zr", "Zr", "Ga", "Ga", "Ga", "Ga", "Ga", "Ga", "Zr", "Zr", "Zr"], "cartesian_positions_angstrom": [[-8.581, 7.046, -10.806], [-5.501, 7.713, -10.77], [1.191, 2.972, -10.676], [-4.959, 4.764, -10.748], [-1.584, 2.463, -10.682], [-2.089, 5.398, -10.634], [-7.346, 8.629, -8.857], [-6.784, 5.893, -8.877], [-3.795, 6.684, -8.788], [-0.275, 4.431, -8.67], [0.01, 0.728, -8.408], [-3.399, 3.858, -8.45], [1.244, 1.858, -6.922], [-1.253, 1.823, -6.921], [-6.291, 5.347, -6.89], [-0.015, 2.737, -6.934], [-2.561, 2.596, -6.914], [-5.029, 6.173, -6.889], [-3.771, 5.362, -6.875], [-7.54, 6.197, -6.88], [-2.511, 6.18, -6.869], [-1.287, 5.321, -6.843], [-6.288, 8.956, -6.879], [-7.539, 9.784, -6.9], [-7.546, 7.151, -5.691], [-8.809, 8.031, -5.695], [0.001, 0.036, -5.677], [-6.287, 8.009, -5.683], [-5.035, 7.121, -5.684], [-1.263, 0.902, -5.672], [-2.526, 3.553, -5.664], [-3.778, 7.981, -5.676], [-3.782, 4.42, -5.663], [-0.004, 3.573, -5.655], [-2.522, 7.116, -5.671], [-1.269, 4.424, -5.64], [-7.55, 6.234, -4.412], [-8.812, 8.91, -4.414], [-7.552, 9.797, -4.416], [-6.29, 8.907, -4.41], [0.002, 2.676, -4.403], [-2.524, 2.657, -4.405], [-6.298, 5.336, -4.414], [-3.778, 5.338, -4.405], [-1.257, 1.786, -4.404], [-5.04, 6.226, -4.412], [-2.524, 6.23, -4.399], [-1.271, 5.335, -4.39], [-7.553, 7.121, -3.147], [-6.294, 8.011, -3.147], [-2.518, 7.121, -3.147], [-3.777, 4.451, -3.147], [-5.036, 7.121, -3.147], [-3.777, 8.011, -3.147], [-2.518, 3.561, -3.147], [-1.259, 4.451, -3.147], [-7.553, 10.682, -3.147], [-8.812, 8.011, -3.147], [0.0, 3.561, -3.147], [-1.259, 0.89, -3.147], [-6.294, 8.902, -1.888], [-7.553, 6.231, -1.888], [-3.777, 5.341, -1.888], [-2.518, 6.231, -1.888], [-6.294, 5.341, -1.888], [-5.036, 6.231, -1.888], [-1.259, 5.341, -1.888], [-2.518, 2.67, -1.888], [-8.812, 8.902, -1.888], [-7.553, 9.792, -1.888], [-1.259, 1.78, -1.888], [0.0, 2.67, -1.888], [-7.553, 7.121, -0.629], [-6.294, 8.011, -0.629], [-2.518, 7.121, -0.629], [-3.777, 4.451, -0.629], [-5.036, 7.121, -0.629], [-3.777, 8.011, -0.629], [-2.518, 3.561, -0.629], [-1.259, 4.451, -0.629], [-7.553, 10.682, -0.629], [-8.812, 8.011, -0.629], [0.0, 3.561, -0.629], [1.259, 4.451, -0.629], [-6.294, 8.902, 0.629], [-7.553, 6.231, 0.629], [-3.777, 5.341, 0.629], [-2.518, 6.231, 0.629], [-6.294, 5.341, 0.629], [-5.036, 6.231, 0.629], [-1.259, 5.341, 0.629], [-2.518, 2.67, 0.629], [-8.812, 8.902, 0.629], [-7.553, 9.792, 0.629], [-1.259, 1.78, 0.629], [0.0, 2.67, 0.629], [-7.553, 7.121, 1.888], [-6.294, 8.011, 1.888], [-2.518, 7.121, 1.888], [-3.777, 4.451, 1.888], [-5.036, 7.121, 1.888], [-3.777, 8.011, 1.888], [-2.518, 3.561, 1.888], [-1.259, 4.451, 1.888], [-7.553, 10.682, 1.888], [-8.812, 8.011, 1.888], [0.0, 3.561, 1.888], [1.259, 4.451, 1.888], [-6.294, 8.902, 3.147], [-7.553, 6.231, 3.147], [-3.777, 5.341, 3.147], [-2.518, 6.231, 3.147], [-6.294, 5.341, 3.147], [-5.036, 6.231, 3.147], [-1.259, 5.341, 3.147], [-2.518, 2.67, 3.147], [-8.812, 8.902, 3.147], [-7.553, 9.792, 3.147], [-1.259, 1.78, 3.147], [0.0, 2.67, 3.147], [-5.034, 7.126, 4.394], [-3.775, 4.453, 4.404], [-6.296, 8.009, 4.4], [-5.035, 3.565, 4.402], [-2.518, 3.563, 4.405], [-7.556, 7.122, 4.402], [0.002, 3.56, 4.408], [-1.258, 4.45, 4.412], [-8.813, 8.009, 4.413], [-3.777, 8.014, 4.406], [1.26, 4.448, 4.411], [2.517, 3.56, 4.408], [-3.776, 5.35, 5.656], [-5.028, 6.248, 5.645], [-2.517, 6.239, 5.664], [-1.258, 5.35, 5.67], [-2.517, 2.674, 5.67], [-7.559, 6.23, 5.66], [-6.3, 8.898, 5.657], [-8.811, 8.896, 5.676], [-6.291, 5.362, 5.661], [0.003, 2.668, 5.672], [-1.257, 1.781, 5.676], [-7.556, 9.787, 5.671], [-3.773, 4.454, 6.925], [-5.025, 7.157, 6.895], [-2.513, 3.592, 6.93], [-6.292, 8.003, 6.913], [-5.037, 3.596, 6.921], [-3.77, 8.03, 6.921], [-1.26, 4.457, 6.944], [-8.812, 7.98, 6.938], [-0.009, 3.565, 6.946], [-7.55, 7.112, 6.928], [1.25, 4.422, 6.957], [-7.554, 10.664, 6.952], [1.243, 1.79, 8.159], [-0.01, 2.618, 8.142], [-3.784, 5.394, 8.121], [-5.005, 6.257, 8.097], [-1.276, 1.821, 8.14], [-2.53, 6.217, 8.134], [-1.27, 5.41, 8.145], [-6.25, 5.421, 8.174], [-2.523, 2.672, 8.151], [-7.541, 9.716, 8.183], [-7.56, 6.191, 8.178], [-6.28, 8.835, 8.194], [-5.455, 4.144, 9.715], [-8.837, 7.27, 9.667], [-6.039, 7.125, 9.933], [-2.511, 4.868, 10.037], [-2.061, 2.085, 10.133], [1.036, 2.916, 10.128], [-4.238, 6.123, 11.888], [-7.245, 5.51, 11.935], [-3.87, 3.21, 12.004], [-7.509, 8.564, 11.945], [-0.828, 3.811, 12.031], [-0.251, 0.932, 12.073], [-2.551, 4.985, 13.835], [-5.89, 7.304, 13.826], [0.901, 2.679, 13.872], [-5.493, 4.362, 14.187], [-8.778, 6.762, 14.198], [-2.084, 2.055, 14.241], [-3.785, 3.203, 16.03], [-7.135, 5.553, 16.018], [-0.399, 0.854, 16.041], [-4.207, 6.152, 16.357], [-7.541, 8.542, 16.361], [-0.829, 3.813, 16.379], [-5.463, 4.375, 18.244], [-8.812, 6.758, 18.252], [-2.088, 2.018, 18.259], [-5.88, 7.351, 18.249], [0.84, 2.595, 18.252], [-2.522, 4.971, 18.251], [-4.204, 6.147, 20.124], [-7.561, 8.536, 20.142], [-0.825, 3.806, 20.145], [-7.15, 5.543, 20.462], [-0.414, 0.844, 20.483], [-3.765, 3.196, 20.472], [-5.466, 4.348, 22.26], [-8.838, 6.759, 22.304], [-2.054, 2.04, 22.314], [-5.93, 7.285, 22.637], [0.865, 2.655, 22.674], [-2.478, 4.978, 22.667]]}}], "run_times": ["structure search with the learned potential PET-MAD (210 atoms): 1,422 s on 16 vCPUs (AMD EPYC).", "r²SCAN relaxation in our DFT code (210 atoms): 714 s on 16 vCPUs (Intel Xeon).", "r²SCAN single point in our DFT code (210 atoms): 446 s on 16 vCPUs (Intel Xeon)."]}